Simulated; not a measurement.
{"film": "amorphous InGaZnO₄ (cooled at 270 K/ps)", "defect": "one added H", "method": "Plane-wave PAW DFT in VASP 6.6.1, with the potentials In_d, Ga_d_GW, Zn, O and H, at 450 eV, in a periodic amorphous cell of about 72 metal atoms, made self-consistent at the one k-point (¼, ¼, ¼). Each run begins with a rough one in PBEsol, which in a charged cell gives a BRMIX warning, as it starts from neutral atoms. Every run is a single point at a structure that r²SCAN relaxed in our DFT code, in a cell that a learned potential had quenched. A defect's structure is a minimum from a search about one site. It needn't be the lowest there, nor its charge the stable one. The cell has one defect for about 100 O, and a uniform background cancels any charge. Its O are matched to the perfect film's by the least movement, which also names any vacant site, and a distance from the defect is from the nearest of that site and its H. r²SCAN and LAK are meta-GGAs, and HSE06 is a screened hybrid. A quadrupole coupling, as NMR sees it, is C_Q = eQV_zz/h, where V_zz is the largest principal value in size of the electric field gradient at the nucleus, with the atoms at rest and no spin. η is that tensor's asymmetry, from 0 to 1, and near 1 the sign of C_Q means little. Q is 2.85783 for ²H, −25.58 for ¹⁷O, 772 for ¹¹⁵In, 107 for ⁷¹Ga and 122 for ⁶⁷Zn, in mb (Pyykkö, Mol. Phys. 116, 1328, 2018), the last good to 8%. The cores are frozen, so their polarisation is left out. The atoms described are any H, any hydroxyl's O, the nearest metal to any H on metal and, where electrons are trapped, the nearby metal or pair of metals whose spheres gain most s electrons in r²SCAN. Beside an H, those must also match the metals that hold the electrons in our DFT code. If that leaves no O or no metal, the most changed one is added, which is that within 4 Å whose 1s level the defect moves most, up or down. In, Ga and Zn count as bonded to O within 2.65, 2.35 and 2.5 Å, and to H within 2.45, 2.2 and 2.25, and H to O within 1.3.", "film's_making": "The film is modelled by 8 cubic, periodic and stoichiometric cells of 168 atoms, with no surface and no hydrogen of their own. A learned potential cooled each from a melt, at 270 K/ps from 1,900 to 700 K, at no pressure. r²SCAN relaxed the cells to zero pressure, though a cube keeps a shear stress of about 1 GPa, and aged them: it put a vacancy (neutral, and +2) or a proton at each O, or a hydride beside each metal atom, relaxed, undid that and relaxed again, and kept any form that was over 0.04 eV lower with no O–O or metal–metal bond. A wider search can still find lower ones. A sputtered or ALD film isn't made so, and its structure may differ.", "known_errors": "Against PySCF's r²SCAN with all electrons in 11 small molecules, the gradients at In, Ga and Zn were on average 10 to 12% too small with the usual potentials, and 2 to 4% with semicore ones, which free the next s and p shells. With either they were about 4% too small at O, and 3% too large at H. In four cells of amorphous InGaZnO₄, semicore potentials raised In's by 10%, Ga's by 9% and Zn's by 4%. No value here is corrected for that. In five defects' cells with the usual potentials, a cutoff of 600 eV or four k-points moved an element's in r²SCAN by under 1% on average. No larger cell was tried, and no second code has repeated a film.", "lab_check": "Against seven measured couplings of Zn, Ga and O in crystalline oxides and hydroxides, r²SCAN's median miss was 20%, which misses our bar of 15%, LAK's 20% and HSE06's 18%. r²SCAN's were 20 to 26% too small at three Ga, 43% at the one Zn, and up to 17% too large at three O. With semicore potentials, which we tried afterwards, its median miss was 18%. We found none at In or H, or in a film.", "series": "Quadrupole couplings: added H atoms in amorphous InGaZnO₄ (cooled at 270 K/ps)", "cell": {"name": "cell 7, site 137", "atoms_with_no_defect": "In24 Ga24 Zn24 O96", "side_Å": 12.9, "film's_density_g/cm³": 5.75}, "charge": "−1", "hydrogen_is": "a hydroxyl", "atoms_within_4_Å_of_the_defect_or_described_below,_by_their_numbers_in_this_cell,_xyz_in_Å": "H 168: 0.00 0.00 0.00; O 102: -0.76 -0.55 0.31; O 84: 1.08 0.99 -1.09; Zn 67: -1.99 0.95 -0.03; Zn 65: -0.08 -0.37 -2.25; O 123: 1.59 -0.49 1.57; In 18: 1.06 -2.28 0.26; In 5: 1.97 1.54 0.84; In 4: -0.43 -0.71 2.57; O 151: -1.77 0.81 -2.00; O 137: 1.38 -1.64 -1.82; O 121: -1.15 2.83 0.29; O 127: -1.71 1.03 2.46; Zn 57: 0.28 3.04 -0.94; O 90: 0.08 -2.77 2.13; In 15: 3.20 -0.51 -1.34; In 21: -1.59 -3.15 -0.95; O 138: -1.65 -1.79 -2.75; O 111: 1.40 2.52 2.57; Zn 53: 1.66 1.89 -2.94; O 81: 3.30 -2.03 0.19; O 125: 3.77 1.02 -0.05; In 7: -0.70 2.96 2.47; O 75: 1.98 3.47 -0.11", "about_this_form": ["A wider search in r²SCAN has since found a lower form at this site and charge.", "Its H is bonded as at charge +1, and metals nearby trap the two further electrons. Except in Ga-rich films with no In, such forms nearly always lie over their site's form at +1 in HSE06, even with the Fermi level at the conduction edge.", "The film doesn't go back once this defect is undone, so its changes include a lasting rearrangement."], "nuclei": [{"nucleus": "²H of atom 168", "is": "a hydroxyl's H", "neighbours_(and_how_many_O_each_metal_has)": "nearest O at 0.987 and 1.83 Å; its O has Zn at 1.97 Å (4 O), In at 2.29 Å (6 O), In at 2.50 Å (6 O)", "C_Q_MHz": {"r²SCAN": 0.224, "LAK": 0.223, "HSE06": 0.226}, "η": {"r²SCAN": 0.04, "LAK": 0.04, "HSE06": 0.04}}, {"nucleus": "¹⁷O of atom 102", "is": "a hydroxyl's O", "neighbours_(and_how_many_O_each_metal_has)": "Zn at 1.97 Å (4 O), In at 2.29 Å (6 O), In at 2.50 Å (6 O); H at 0.987 Å", "from_the_defect_Å": 0.99, "in_the_perfect_film": "Zn at 2.14 Å (5 O), In at 2.26 Å (6 O), Zn at 2.29 Å (6 O), In at 2.31 Å (5 O), In at 2.36 Å (6 O)", "moved_from_there_Å": 0.52, "in_the_perfect_film_in_r²SCAN": {"C_Q_MHz": 1.89, "η": 0.8}, "C_Q_MHz": {"r²SCAN": -5.03, "LAK": -5.48, "HSE06": -5.01}, "η": {"r²SCAN": 0.62, "LAK": 0.54, "HSE06": 0.62}}, {"nucleus": "¹¹⁵In of atom 21", "is": "a metal with a share of the trapped electrons", "neighbours": "O at 2.10, 2.24 and 2.25 Å; nearest metal Zn at 3.02 Å", "from_the_defect_Å": 3.65, "in_the_perfect_film": "O at 2.02, 2.05, 2.12, 2.28 and 2.31 Å; nearest metal In at 3.16 Å", "moved_from_there_Å": 0.36, "s_electrons_gained_in_r²SCAN": 0.23, "in_the_perfect_film_in_r²SCAN": {"C_Q_MHz": -275, "η": 0.41}, "C_Q_MHz": {"r²SCAN": -354, "LAK": -368, "HSE06": -373}, "η": {"r²SCAN": 0.12, "LAK": 0.13, "HSE06": 0.13}}], "other_atoms_within_4_Å": {"columns": "the atom (and its neighbours), its distance from the defect in Å, C_Q in MHz in the perfect film in r²SCAN, the same here in r²SCAN, LAK and HSE06, and η here in r²SCAN", "rows": ["O 84 (In2Zn3, was InZn3) 1.83 -3.90 -2.54 -2.44 -2.67 0.39", "Zn 67 (4 O, was 5 O) 2.21 22.2 -21.5 -21.7 -22.2 0.63", "Zn 65 (5 O, was 6 O) 2.28 -22.2 -18.0 -18.4 -18.4 0.49", "O 123 (In4) 2.29 2.71 2.12 1.99 2.25 0.50", "In 18 (6 O) 2.52 198 -101 -99 -106 0.90", "In 5 (5 O, was 4 O) 2.63 213 271 269 284 0.63", "In 4 (6 O) 2.71 -198 -147 -145 -155 0.80", "O 151 (InZn3) 2.79 2.77 2.42 2.23 2.55 0.74", "O 137 (In2Zn2) 2.81 1.91 -1.69 -1.64 -1.72 0.88", "O 121 (In2Zn2) 3.07 2.59 -2.08 -1.95 -2.21 0.73", "O 127 (In3Zn, was In3Zn2) 3.17 1.75 1.90 1.84 2.04 0.52", "Zn 57 (4 O) 3.19 -26.1 35.7 36.3 36.2 0.30", "O 90 (In2GaZn) 3.50 3.72 3.68 3.47 3.81 0.40", "In 15 (6 O, was 5 O) 3.51 -193 162 159 168 0.63", "O 138 (In2GaZn) 3.67 3.50 2.36 2.20 2.47 0.23", "O 111 (In3, was In3Zn) 3.86 -3.57 5.50 5.23 5.70 0.28", "Zn 53 (5 O) 3.87 14.6 20.4 21.0 20.4 0.23", "O 81 (In3Zn) 3.87 2.02 1.96 1.78 2.02 0.72", "O 125 (In2Ga) 3.90 5.36 5.26 4.93 5.49 0.75", "In 7 (6 O) 3.92 167 -174 -173 -184 0.25", "O 75 (InGaZn2) 4.00 -3.54 2.07 2.03 2.11 0.69"]}, "run_times": ["r²SCAN ground state, with core levels and field gradients, in VASP, 2 runs (168 to 169 atoms): 680 to 688 s each on 16 vCPUs (AMD EPYC).", "LAK ground state, with core levels and field gradients, in VASP (169 atoms): 680 s on 16 vCPUs (Intel Xeon).", "HSE06 ground state, with core levels and field gradients, in VASP (169 atoms): 3,052 s on 16 vCPUs (Intel Xeon)."]}